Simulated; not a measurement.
{"formula": "In2TiO5", "space_group": "Pnma", "property": "orbital make-up of the electronic states", "method": {"name": "r²SCAN, with Löwdin's projections of the states", "program": "our DFT code", "known_error": "In our tests on 61 crystals, our DFT code and VASP agreed within 0.05 eV on a centre and 1 point on a share nine times in ten, but another choice of orbitals often changes a share by 10 to 60% of itself, and typically moves a centre by 0.1 eV, or by 0.3 for an early metal's d and 0.7 for a metal's p."}, "notes": ["Our DFT code projects the states on free atoms' orbitals, made orthogonal by Löwdin's method, and our own script averages over energy, so counts and shares are approximate.", "A shell's centre is the mean energy of the middle 80% of its filled states, over all its element's atoms, and its marks are the means around their 10% and 90% points. Its count includes its share of the bonds, so a formally empty shell has one too.", "What a shell has below the lowest energy that is counted, as in the 2s bands of N, O and F, is left out, so its count can be short.", "Energies are from the valence-band top, and states are counted down to −12 eV, or −17 for In 5s. A shell may have gaps between its marks, so its centre is a mean and needn't be a level. Weight in a distant band can pull a mark far out, and the centre too.", "The shares of the highest filled and the lowest empty state are means over any states that are degenerate with them. Those within 0.3 eV can differ, since a flatter band nearby can outweigh that state.", "The rest of the states lies in shells that aren't named, such as most elements' outer s, or in no orbital, as between the atoms. Most metals' empty p shells aren't projected on, so their neighbours' counts and shares take in part of that weight.", "These states are calculated without spin–orbit coupling, which would split In 5p.", "The remaining notes are on the crystal's structure and ground state.", "The gap in r²SCAN is typically 20 to 30% too narrow, by our tests."], "structure": {"cell": {"a": 7.278, "b": 3.5, "c": 14.955}, "sites": [["In", "4c", 0.1, 0.25, 0.0835], ["In", "4c", 0.1725, 0.25, 0.7395], ["Ti", "4c", 0.1088, 0.25, 0.4221], ["O", "4c", 0.241, 0.25, 0.3195], ["O", "4c", 0.3464, 0.25, 0.4957], ["O", "4c", 0.3714, 0.25, 0.1487], ["O", "4c", 0.4265, 0.25, 0.9545], ["O", "4c", 0.4391, 0.25, 0.6756]], "relaxed_in": "r²SCAN", "starting_structure": "a calculated one from the Materials Project"}, "values": {"filled_shells": {"In 5s": {"electrons_per_atom": 0.6, "centre_eV": -4.46, "lower_mark_eV": -5.1, "upper_mark_eV": -2.6}, "In 5p": {"electrons_per_atom": 0.7, "centre_eV": -2.8, "lower_mark_eV": -4.2, "upper_mark_eV": -1.1}, "Ti 3d": {"electrons_per_atom": 1.9, "centre_eV": -2.85, "lower_mark_eV": -4.6, "upper_mark_eV": -1.0}, "O 2p": {"electrons_per_atom": 4.9, "centre_eV": -1.97, "lower_mark_eV": -4.3, "upper_mark_eV": -0.3}}, "shares_within_0.3_eV_of_the_valence_band_top_percent": {"O 2p": 95, "Ti 3d": 1, "In 5p": 1, "the rest": 3}, "shares_within_0.3_eV_of_the_conduction_band_bottom_percent": {"In 5s": 46, "O 2p": 11, "Ti 3d": 4, "In 5p": 3, "the rest": 36}, "shares_of_the_highest_filled_state_percent": {"O 2p": 96, "Ti 3d": 1, "the rest": 2}, "shares_of_the_lowest_empty_state_percent": {"In 5s": 49, "O 2p": 8, "Ti 3d": 3, "In 5p": 1, "the rest": 39}}, "ground_state": {"method": "r²SCAN", "program": "our DFT code", "energy_above_hull_meV_per_atom": 0, "magnetic_order": "none"}, "run_times": {"this_property": ["Our DFT code, r²SCAN single point with density of states (32 atoms, 84 k-points, 512-point k-mesh for the density of states): 1.9 min on 16 vCPUs (Intel Xeon)."]}}